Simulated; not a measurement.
{"formula": "Mn2Cr3O12", "space_group": "P2_1/c", "property": "relaxed structure and formation energy", "method": {"name": "r²SCAN+U (U = 1.7 eV on Mn and 1 eV on Cr)", "program": "dft", "known_error": "On oxides and halides with a U in our tests, it missed measured formation enthalpies by 0.03 eV per atom and volumes by 1% on average. Its competing phases and elements may have used any of our builds. Put on one zero, their energies agreed within 0.13 meV per atom in nine of ten, but about one magnetic run in fifty ended in another state."}, "notes": ["The hull is built from a list of measured and predicted phases of these elements, in the same method. Most of those were relaxed by a learned potential and then loosely by DFT, which in a few left the potential's cell as it was.", "The energies of the metals with a U, and of O₂, F₂ and Cl₂, each have a shift that is fitted to measured formation enthalpies.", "A label such as Mn1 counts that element's sites, in the structure's order.", "The formation energy is relative to Mn's fitted energy, Cr's fitted energy and O₂'s fitted energy.", "Our list of phases has no other structure of this formula, so none was compared.", "The relaxed crystal is itself among the listed phases, one from the Materials Project.", "Its gap is called direct or indirect in the zone of the magnetic cell, which is twice as large as the crystal's primitive cell and folds its bands.", "In our tests on oxides, the gap in r²SCAN with a U missed measured ones by 0.5 eV on average, and was about as often too wide as too narrow.", "r²SCAN+U can choose the wrong magnetic order, or give one to a crystal that really has none."], "caution": "Some of these results are doubtful; see the notes after them.", "values": {"formation_energy_eV_per_atom": -1.717, "energy_above_hull_meV_per_atom": 35, "band_gap_eV": 1.15, "gap_is_direct": true, "least_direct_gap_eV": 1.15, "density_g_per_cm3": 3.22, "volume_Å3_per_atom": 13.89, "magnetic_order": "antiferromagnetic", "kind_of_order_is_decided_in_this_method": true, "net_moment_μB_per_formula_unit": 0.0, "dimensions_of_bonding": 3, "is_polar": false, "nearest_neighbours_Å": {"Cr–O": 1.6, "Mn–O": 1.87}, "neighbours": {"Mn1": "6 O at 1.88 to 2.16 Å [MnO₆ octahedron, uneven bonds, angles 86 to 95°]", "Mn2": "6 O (4 at 1.87 to 1.92 and 2 at 2.16 to 2.24 Å) [MnO₆ octahedron, uneven bonds, angles 84 to 99°]", "Cr1, Cr2 and Cr3": "4 O at 1.60 to 1.67 Å [CrO₄ tetrahedron]", "O1, O2, O4, O6, O7, O8, O10 and O12": "1 Cr at 1.64 to 1.67 Å and 1 Mn at 1.87 to 1.93 Å (Cr–O–Mn 134 to 157°)", "O3, O5, O9 and O11": "1 Cr at 1.60 to 1.62 Å and 1 Mn at 2.11 to 2.24 Å (Cr–O–Mn 135 to 165°)"}, "shortest_distances_of_other_pairs_Å": {"Mn–Cr": 3.3}, "lowest_mixture_of_other_formulas": [{"formula": "Cr5O12", "space_group": "Pbcn", "share_of_atoms": 0.6, "formation_energy_eV_per_atom": -1.84, "structure_is_from": "the Materials Project"}, {"formula": "MnO2", "space_group": "P4_2/mnm", "share_of_atoms": 0.353, "formation_energy_eV_per_atom": -1.836, "structure_is_from": "the Materials Project"}, {"formula": "O2", "share_of_atoms": 0.047}], "energy_above_that_mixture_meV_per_atom": 35}, "structure": {"cell": {"a": 8.825, "b": 8.979, "c": 14.661, "beta": 125.59}, "sites": [["Mn", "4e", 0.1256, 0.0333, 0.379], ["Mn", "4e", 0.3754, 0.0262, 0.1186], ["Cr", "4e", 0.0161, 0.6169, 0.639], ["Cr", "4e", 0.2647, 0.1232, 0.6495], ["Cr", "4e", 0.4374, 0.7473, 0.9876], ["O", "4e", 0.0108, 0.714, 0.1821], ["O", "4e", 0.1047, 0.003, 0.2437], ["O", "4e", 0.1359, 0.0806, 0.69], ["O", "4e", 0.1548, 0.0745, 0.5175], ["O", "4e", 0.1448, 0.6139, 0.5946], ["O", "4e", 0.2001, 0.0686, 0.962], ["O", "4e", 0.2386, 0.6541, 0.9315], ["O", "4e", 0.2983, 0.1938, 0.1611], ["O", "4e", 0.3886, 0.1342, 0.4528], ["O", "4e", 0.4651, 0.0311, 0.7259], ["O", "4e", 0.4307, 0.6618, 0.3898], ["O", "4e", 0.4651, 0.6395, 0.5864]], "relaxed_in": "r²SCAN+U (U = 1.7 eV on Mn and 1 eV on Cr)", "before_relaxation": {"source": "a calculated one from the Materials Project", "space_group": "P2_1/c", "cell": {"a": 8.753, "b": 9.086, "c": 14.95, "beta": 123.6}, "sites": [["Mn", "4e", 0.1298, 0.0322, 0.3823], ["Mn", "4e", 0.368, 0.0296, 0.1153], ["Cr", "4e", 0.0324, 0.6138, 0.6466], ["Cr", "4e", 0.2579, 0.1242, 0.645], ["Cr", "4e", 0.4474, 0.7499, 0.99], ["O", "4e", 0.0177, 0.7147, 0.1817], ["O", "4e", 0.1194, 0.0006, 0.2523], ["O", "4e", 0.1247, 0.0755, 0.6849], ["O", "4e", 0.1522, 0.0779, 0.5149], ["O", "4e", 0.1701, 0.6063, 0.6022], ["O", "4e", 0.1762, 0.0612, 0.9479], ["O", "4e", 0.2455, 0.6645, 0.9344], ["O", "4e", 0.2827, 0.1898, 0.1585], ["O", "4e", 0.3883, 0.1288, 0.4481], ["O", "4e", 0.4559, 0.0386, 0.7187], ["O", "4e", 0.4604, 0.6661, 0.3944], ["O", "4e", 0.4742, 0.6312, 0.5838]]}}, "notes_on_the_results": {"notes": ["DFT reaches this structure both by itself and after a learned potential has taken the relaxation's first steps. No distortion of lower symmetry was looked for, except any that an order of spins or orbitals brings, so the crystal may be unstable against one.", "Through its 6 O, each Mn shares corners with 6 Cr. Through its 4 O, each Cr shares corners with 4 Mn.", "Occupations of the d shells' natural orbitals, out of 1 for each spin, with U = 1 eV on Cr and 1.7 eV on Mn: Mn1, majority 0.99 × 2, 0.98, 0.94, 0.42 and minority 0.24, 0.15, 0.10, 0.07 × 2; Mn2, majority 0.99 × 2, 0.98, 0.95, 0.43 and minority 0.25, 0.14, 0.09, 0.08, 0.06; Cr1, majority 0.46 × 2, 0.45, 0.43, 0.42 and minority 0.44, 0.43, 0.42, 0.41, 0.39; Cr2, majority 0.46, 0.45, 0.44, 0.42, 0.41 and minority 0.45, 0.44, 0.43, 0.42, 0.40. Other sites are left out.", "The electrons with a U may settle in several states, and this is the lowest that a search found in this cell."]}, "run_times": {"relaxation_and_ground_state": ["The learned potential PET-OMat, first guess at the structure, which DFT may not use (68 atoms): 16 s on 4 vCPUs (Intel Xeon).", "r²SCAN+U single point, 33 runs (spin-polarised): from 63 s (68 atoms, 12 k-points) to 6.1 min (136 atoms, 8 k-points, light settings) on 4 vCPUs, summing to 87 min.", "r²SCAN+U single point, 26 runs (spin-polarised): from 19 s (68 atoms, 12 k-points) to 2.3 min (68 atoms, 72 k-points) on 16 vCPUs, summing to 30 min.", "r²SCAN+U single point, 9 runs (spin-polarised): from 5 s (68 atoms, 18 k-points, light settings) to 11 s (136 atoms, 36 k-points) on one H100 GPU, summing to 58 s.", "r²SCAN+U search for the lowest filling of the orbitals (68 atoms, 4 k-points, spin-polarised, light settings): 6.1 min on 16 vCPUs (AMD EPYC).", "r²SCAN+U search for the lowest filling of the orbitals, 2 runs (spin-polarised, light settings): 7 s (136 atoms, 2 k-points) and 35 s (68 atoms, 4 k-points) on one H100 GPU.", "r²SCAN+U relaxation, 2 runs (68 atoms, spin-polarised): 74 s (24 k-points, 8 steps) and 1.8 min (12 k-points, 10 steps) on 16 vCPUs.", "r²SCAN+U single point with band energies (136 atoms, 36 k-points, bands at 40 k-points, spin-polarised): 11 min on 16 vCPUs (AMD EPYC).", "r²SCAN+U single point with band energies (136 atoms, 36 k-points, bands at 35 k-points, spin-polarised): 22 s on one H100 GPU.", "Together these used 19 vCPU-hours and 2.0 min of an H100."]}}